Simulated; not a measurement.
{"formula": "K3Bi5Cu2S10", "space_group": "Pnnm", "property": "orbital make-up of the electronic states", "method": {"name": "r²SCAN+rVV10, with Löwdin's projections of the states", "program": "our DFT code", "known_error": "In our tests on 61 crystals, our DFT code and VASP agreed within 0.05 eV on a centre and 1 point on a share nine times in ten, but another choice of orbitals often changes a share by 10 to 60% of itself, and typically moves a centre by 0.1 eV, or by 0.3 for an early metal's d and 0.7 for a metal's p."}, "notes": ["Our DFT code projects the states on free atoms' orbitals, made orthogonal by Löwdin's method, and our own script averages over energy, so counts and shares are approximate.", "A shell's centre is the mean energy of the middle 80% of its filled states, over all its element's atoms, and its marks are the means around their 10% and 90% points. Its count includes its share of the bonds, so a formally empty shell has one too.", "Energies are from the valence-band top, and states are counted down to −12 eV, or −17 for K 3p, Bi 6s, Bi 6p and S 3p. A shell may have gaps between its marks, so its centre is a mean and needn't be a level. Weight in a distant band can pull a mark far out, and the centre too.", "The shares of the highest filled and the lowest empty state are means over any states that are degenerate with them. Those within 0.3 eV can differ, since a flatter band nearby can outweigh that state.", "The rest of the states lies in shells that aren't named, such as most elements' outer s, or in no orbital, as between the atoms. Most metals' empty p shells aren't projected on, so their neighbours' counts and shares take in part of that weight.", "These states are calculated without spin–orbit coupling, which would split Bi 6p, and could mix or swap the make-up of the band edges.", "The remaining notes are on the crystal's structure and ground state.", "The ground state's band edges weren't searched for again with spin–orbit coupling, so its gap with that may be too wide. The ground state's two gaps alone don't show whether spin–orbit coupling has inverted the bands.", "r²SCAN+rVV10 puts Cu's and Ag's filled d levels too high, so such a compound's gap is typically 0.6 to 1.1 eV too narrow, and can close.", "With spin–orbit coupling a gap in r²SCAN+rVV10 is usually too narrow, unless the bands are inverted, so it needn't be nearer the real one than the gap without."], "values": {"filled_shells": {"K 3p": {"electrons_per_atom": 6.0, "centre_eV": -13.82, "lower_mark_eV": -14.1, "upper_mark_eV": -13.4}, "Bi 6s": {"electrons_per_atom": 2.0, "centre_eV": -10.56, "lower_mark_eV": -14.2, "upper_mark_eV": -3.4}, "Bi 6p": {"electrons_per_atom": 2.2, "centre_eV": null, "lower_mark_eV": null, "upper_mark_eV": -2.5}, "Cu 3d": {"electrons_per_atom": 9.8, "centre_eV": -1.52, "lower_mark_eV": -3.3, "upper_mark_eV": -0.4}, "S 3p": {"electrons_per_atom": 4.8, "centre_eV": -2.96, "lower_mark_eV": -5.3, "upper_mark_eV": -1.0}}, "shares_within_0.3_eV_of_the_valence_band_top_percent": {"Cu 3d": 52, "S 3p": 43, "Bi 6p": 1, "Bi 6s": 1, "the rest": 4}, "shares_within_0.3_eV_of_the_conduction_band_bottom_percent": {"Bi 6p": 61, "S 3p": 17, "Cu 3d": 2, "Bi 6s": 1, "the rest": 19}, "shares_of_the_highest_filled_state_percent": {"Cu 3d": 54, "S 3p": 43, "Bi 6p": 1, "the rest": 2}, "shares_of_the_lowest_empty_state_percent": {"Bi 6p": 61, "S 3p": 14, "Cu 3d": 4, "Bi 6s": 1, "the rest": 19}}, "structure": {"cell": {"a": 14.16, "b": 17.632, "c": 4.017}, "sites": [["K", "2a", 0, 0, 0], ["K", "4g", 0.4745, 0.2472, 0], ["Bi", "2c", 0, 0.5, 0], ["Bi", "4g", 0.2704, 0.6043, 0], ["Bi", "4g", 0.2794, 0.9029, 0], ["Cu", "4g", 0.2159, 0.2534, 0], ["S", "4g", 0.0935, 0.3589, 0], ["S", "4g", 0.1145, 0.1493, 0], ["S", "4g", 0.1994, 0.7652, 0], ["S", "4g", 0.34, 0.4622, 0], ["S", "4g", 0.3762, 0.0552, 0]], "relaxed_in": "r²SCAN+rVV10", "starting_structure": "a measured one from the Crystallography Open Database"}, "ground_state": {"method": "r²SCAN+rVV10", "program": "our DFT code", "energy_above_hull_meV_per_atom": 4, "magnetic_order": "none"}, "notes_on_the_results": {"notes": ["Part of Bi 6p lies far down, among the s bands, which pull its lower mark down to −12.9 eV, and can pull its centre too, which comes out at −5.04 eV, so neither is given as a value.", "The highest energy at which K 3p holds most of the states is −13.55 eV, with no empty range between that and the next filled states."]}, "run_times": {"this_property": ["Our DFT code, r²SCAN+rVV10 single point with density of states (40 atoms, 63 k-points, 224-point k-mesh for the density of states): 3.4 min on 16 vCPUs (AMD EPYC)."]}}